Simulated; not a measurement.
{"formula": "Cs2Li2TiS4", "space_group": "P4_2/mcm", "property": "spin–orbit splittings at the band edges", "method": {"name": "r²SCAN with spin–orbit coupling", "program": "dft", "known_error": "In our tests on 11 semiconductors with no atom heavier than tellurium, r²SCAN's split-off energies were typically 5% under the measured ones (in Carrier and Wei, arXiv:cond-mat/0403409), while its gaps are usually too narrow, and its spin splittings have had only one test against measurement (Sakano et al., arXiv:1205.3005)."}, "notes": ["The bands, and so the gap, were made self-consistent with spin–orbit coupling, with no atom moved.", "The crystal has an inversion, which with time reversal keeps every level twofold, so no band's spins are split.", "The remaining notes are on the crystal's structure and ground state.", "The gap in r²SCAN+rVV10 is typically 20 to 30% too narrow, by our tests."], "structure": {"cell": {"a": 5.978, "c": 13.423}, "sites": [["Cs", "4i", 0.27, 0.27, 0], ["Li", "4e", 0, 0.5, 0.25], ["Ti", "2b", 0, 0, 0.25], ["S", "8o", 0.222, 0.222, 0.3435]], "relaxed_in": "r²SCAN+rVV10", "starting_structure": "a guess, made by putting other elements into another crystal's structure, and relaxing or resizing it with learned potentials"}, "values": {"r²SCAN_gap_without_the_coupling_eV": 2.64, "r²SCAN_gap_with_the_coupling_eV": 2.64, "valence_top_at": "X", "conduction_bottom_at": "Γ", "valence_spin_splitting_meV": 0, "valence_spin_splitting_coefficient_α_eV_Å": 0, "conduction_spin_splitting_meV": 0, "conduction_spin_splitting_coefficient_α_eV_Å": 0}, "ground_state": {"method": "r²SCAN+rVV10", "program": "dft", "energy_above_hull_meV_per_atom": 0, "magnetic_order": "none"}, "notes_on_the_results": {"notes": ["Without the coupling, neither edge is a threefold level that lies clear of the other bands, so no split-off energy is given."]}, "run_times": {"this_property": ["r²SCAN single point, 2 runs (18 atoms): 7 s (18 k-points) and 28 s (100 k-points) on 4 vCPUs.", "r²SCAN single point with band energies (18 atoms, 18 k-points, bands at 30 k-points): 10 s on 16 vCPUs (AMD EPYC).", "r²SCAN single point with band energies, 2 runs (18 atoms, 18 k-points): 10 s (bands at 7 k-points) and 13 s (bands at 15 k-points) on 4 vCPUs (AMD EPYC).", "r²SCAN+SOC single point with band energies (18 atoms, 18 k-points, with a search for the band edges over many further k-points): 20 s on 16 vCPUs (Intel Xeon).", "Together these used 12 vCPU-minutes."]}}